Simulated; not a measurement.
{"formula": "Ca2HfRuO6", "space_group": "P2_1/c", "property": "electronic permittivity and Born charges", "method": {"name": "HSE06 perturbation theory, with the ions held, on the structure from r²SCAN, in its magnetic order", "program": "dft", "known_error": "In our tests of HSE06 on 15 magnetic insulators, beside four in which it gave no value or didn't finish, the electronic permittivity was typically 6% from the measured one, and no crystal's mean error was much over 10%, except in two compounds of Eu, whose values were 20 and 51% too high, but no tested crystal had a moment on a 4d or 5d metal."}, "notes": ["HSE06, or a U, can also open a gap in a crystal that is really a metal, and an insulator's response then doesn't apply to it.", "The indices and the reflectance, at normal incidence, hold well below the gap and above the vibrations, and the polarisability is by Clausius and Mossotti's relation. A single permittivity is a mean over directions, and the single index and the reflectance follow from the mean electronic permittivity. The principal indices are listed lowest first, and the birefringence is their spread.", "Tensors have x along a and y in the plane of a and b, and a Born tensor is that of the atom at its site's listed position, with a row for each direction of the field. An element's sites are numbered in the structure's order.", "The structure's stability wasn't tested in HSE06.", "The remaining notes are on the crystal's structure and ground state.", "Without a U, r²SCAN can turn an insulating oxide or halide with moments into a metal.", "The magnetic orders were compared without spin–orbit coupling, which is strong on Ru, and can change which is lowest.", "r²SCAN can give a metal moments that are too large, or that the real one lacks, and can choose the wrong order."], "caution": "Some of these results are doubtful; see the notes after them.", "values": {"electronic_permittivity": 5.03, "refractive_index": 2.24, "principal_refractive_indices": [2.226, 2.251, 2.253], "birefringence": 0.026, "reflectance_below_the_gap": 0.147, "electronic_polarisability_Å3_per_formula_unit": 16.5, "electronic_permittivity_tensor": [[4.96, 0, -0.03], [0, 5.07, 0], [-0.03, 0, 5.06]], "born_charges_e": [{"site": "Ca", "mean": 2.45, "tensor": [[2.47, -0.18, -0.08], [-0.15, 2.45, 0.07], [0.03, 0.14, 2.42]]}, {"site": "Hf", "mean": 6.33, "tensor": [[6.25, -0.76, 1.03], [0.52, 6.42, -0.02], [-0.78, 0.45, 6.32]]}, {"site": "Ru", "mean": 4.76, "tensor": [[4.72, 0.16, -0.31], [0.61, 4.62, -0.22], [0.44, -0.17, 4.93]]}, {"site": "O1", "mean": -2.68, "tensor": [[-1.82, -0.03, -0.22], [-0.17, -1.54, 0.15], [-0.08, 0, -4.69]]}, {"site": "O2", "mean": -2.7, "tensor": [[-3.18, 1.63, 0.03], [1.5, -3.19, 0.01], [0.17, -0.06, -1.72]]}, {"site": "O3", "mean": -2.61, "tensor": [[-2.96, -1.31, -0.08], [-1.44, -3.23, 0.19], [0.05, 0.2, -1.64]]}]}, "structure": {"cell": {"a": 5.472, "b": 5.635, "c": 9.457, "beta": 124.37}, "sites": [["Ca", "4e", 0.2677, 0.0548, 0.7526], ["Hf", "2a", 0, 0, 0], ["Ru", "2d", 0.5, 0, 0.5], ["O", "4e", 0.1596, 0.028, 0.2561], ["O", "4e", 0.2546, 0.6994, 0.0482], ["O", "4e", 0.3518, 0.2058, 0.0501]], "relaxed_in": "r²SCAN", "starting_structure": "a calculated one from the Alexandria database"}, "ground_state": {"method": "r²SCAN", "program": "dft", "energy_above_hull_meV_per_atom": 25, "magnetic_order": "ferromagnetic"}, "notes_on_the_results": {"notes": ["The crystal has no gap in r²SCAN, and a separate run found one of 1.44 eV in HSE06. That gap is without spin–orbit coupling, which could narrow or close it.", "Where the gap without exact exchange is narrow or closed, as it is here, HSE06's electronic permittivity can be far off.", "The remaining notes are on the crystal's structure and ground state.", "The gap depends on the magnetic order: on the k-points of the final runs in r²SCAN, an order with opposed spins at +8.0 meV per Ru has a gap of about 0.3 eV, where the given order has none."]}, "run_times": {"this_property": ["HSE06 single point (20 atoms, 36 k-points, spin-polarised): 86 s on 16 vCPUs (Intel Xeon).", "HSE06 DFPT permittivity and Born charges with their ground state (20 atoms, 36 k-points, further k-points of its own for the field's response, spin-polarised): 16 min on 32 vCPUs (Intel Xeon).", "Together these used 8.8 vCPU-hours."]}}